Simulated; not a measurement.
{"formula": "BiVO4", "space_group": "I4_1/amd", "property": "point defect", "of": {"defect": "Pm on Bi's site"}, "method": {"name": "r²SCAN supercell at one k-point, searched from several starting structures in PBEsol, corrected for its size, and set against HSE06's band edges, with the 4f electrons of Pm held in the core, as many as Pm³⁺ has", "program": "VASP 6.6.1, with our DFT code for the band edges and the permittivity, and pydefect 0.10.1 for the correction", "known_error": "This sort of defect wasn't checked systematically, but donors' levels deeper than 0.1 eV were 0.4 eV from measured ones on average, and anion vacancies' 0.6 eV; any level at which the 4f shell of Pm gains or loses an electron is missing, and so is any charge that needs one; formation energies were 0.5 eV off for Schottky and Frenkel pairs, nearly all in halides, and a like calculation of neutral oxygen vacancies was 0.8 eV off."}, "notes": ["Charges from +2 to −2 were calculated, in a supercell of 48 atoms whose images lie 9.7 Å apart. There, at one mean-value k-point, away from Γ, VASP relaxed 16 defect structures with PBEsol, and then, with r²SCAN, the best at each charge that the defect held. A relaxation stops, often at its first step in the second functional, once it is predicted to gain under 4 meV more in the first or 8 meV in the second, and that gain is counted. One that runs out of steps may have up to 50 meV left. The size correction (after Kumagai and Oba) uses a static permittivity of 49 to 52 by axis.", "The 4f electrons of Pm are held in the core, so any band edge, level or trapping that they would bring is left out.", "O₂ is taken as no richer than at 1000 K and 1 bar, and all else is at 0 K.", "An electron that might trap itself beside it wasn't sought. Only the nearest neighbours are listed, so longer bonds may be left out. In such a compound of Bi and V, HSE06's gap may be too wide as well as too narrow, and the levels' depths err with it. The edges' error also passes into the formation energies of charged states, and of those with a shallow or localised carrier.", "The remaining notes are on the crystal's structure and ground state.", "With spin–orbit coupling a gap in r²SCAN is usually too narrow, so it needn't be nearer the real one than the gap without."], "caution": "Some of these results are doubtful; see the notes after them.", "values": {"host_band_gap_eV": 3.74, "stable_charges": [0], "transition_levels": [], "formation_energy_with_fermi_level_at_valence_band_top_eV": {"0": 0.03}, "formation_energy_with_fermi_level_in_mid_gap_eV": 0.03, "growth_for_these_energies": {"favours_the_defect": "most", "chemical_potentials_from_elements_at_0_K_eV": {"Pm": -6.91, "Bi": 0.0}, "in_equilibrium_with": ["solid PmVO₄ (structure by analogy)"]}}, "structure": {"origin_choice": 2, "cell": {"a": 7.303, "c": 6.441}, "sites": [["Bi", "4a", 0, 0.75, 0.125], ["V", "4b", 0, 0.25, 0.375], ["O", "16h", 0, 0.0689, 0.2059]], "relaxed_in": "r²SCAN", "starting_structure": "a measured one from the Crystallography Open Database"}, "ground_state": {"method": "r²SCAN", "program": "our DFT code", "energy_above_hull_meV_per_atom": 0, "magnetic_order": "none"}, "notes_on_the_results": {"notes": ["Aligned by the mean electrostatic potential, HSE06's valence-band top lies 0.46 eV below r²SCAN's, and its conduction-band bottom 0.42 eV above r²SCAN's, whose gap is 2.87 eV with the supercell's settings. These values leave out spin–orbit coupling, which narrows the ground state's gap by 0.20 eV. Unless it is said below, a deep level stays put while those edges move, so its depth changes by that edge's shift.", "The defect is neutral at every Fermi level, with no level in the gap.", "At a charge of 0, it has 8 O at 2.37 to 2.49 Å, where Bi had 8 O at 2.39 to 2.51 Å.", "With the Fermi level at the valence-band top, the formation energy is 1.95 eV at a charge of +2. By these runs that charge is never stable, and in a larger cell the defect may not keep it.", "Another form of this crystal is 1 meV per atom lower, so this one may be unstable to a distortion that this supercell can't hold.", "The remaining notes are on the crystal's structure and ground state.", "Without spin–orbit coupling, a wide gap in r²SCAN of an oxide of Bi is typically within about 10% of the measured edge of absorption."]}, "run_times": {"this_property": ["Our DFT code, r²SCAN single point (12 atoms, 4×4×4 k-mesh): 8 s on 4 vCPUs (AMD EPYC).", "Our DFT code, HSE06 single point with band energies (12 atoms, 4×4×4 k-mesh, bands at 3 k-points): 38 s on 16 vCPUs (AMD EPYC).", "Our DFT code, r²SCAN single point with band energies (12 atoms, 5×5×5 k-mesh, bands at 4 k-points): 7 s on 4 vCPUs (AMD EPYC).", "Our DFT code, r²SCAN DFPT Γ-point phonons, permittivity and Born charges with their ground state (12 atoms, 5×5×5 k-mesh, further k-points of its own for the field's response): 34 s on 16 vCPUs (AMD EPYC).", "pydefect, finite-size charge corrections, 18 runs: 2 to 3 s each on 4 vCPUs, summing to 40 s.", "Its runs, timed or not, include those on the perfect crystal, and any on an element, but not those behind its hull of competing phases."]}}